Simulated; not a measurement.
{"formula": "SrAgAu2Ga2", "space_group": "P-3m1", "property": "relaxed structure and formation energy", "method": {"name": "r²SCAN", "program": "our DFT code", "known_error": "On alloys and other crystals with few anions or none in our tests, it missed measured formation enthalpies by 0.05 eV per atom and volumes by 1.5% on average. Its competing phases and elements may have used any of our builds. Put on one zero, their energies agreed within 0.13 meV per atom in nine of ten, but about one magnetic run in fifty ended in another state."}, "notes": ["A learned potential took the relaxation's first steps, and DFT finished it. No distortion of lower symmetry was looked for, except any that an order of spins or orbitals brings, so the crystal may be unstable against one.", "The values with spin–orbit coupling rest on a further run, with no atom moved. All the others leave it out. In our tests on six compounds, our DFT code and VASP differed by 0.01 eV per atom on average in the coupling's effect on the formation energy.", "The hull is built from a list of measured and predicted phases of these elements, in the same method. Most of those were relaxed by a learned potential and then loosely by DFT, which in a few left the potential's cell as it was.", "In our tests the cohesive energies of 22 transition metals missed by 0.4 eV per atom on average, and a compound carries its elements' errors in proportion.", "The states at the Fermi level are averaged over about 0.1 eV.", "The formation energy is relative to fcc Sr (ferromagnetic in r²SCAN, unlike the real metal; the moments lower that metal by about 8 meV per Sr atom), fcc Ag, fcc Au and α-Ga.", "Our list of phases has no other structure of this formula, so none was compared."], "values": {"formation_energy_eV_per_atom": -0.498, "energy_above_hull_meV_per_atom": 35, "cohesive_energy_eV_per_atom": 3.36, "band_gap_eV": 0.0, "states_at_fermi_level_per_eV_per_atom": 0.34, "unenhanced_sommerfeld_coefficient_mJ_per_K2_per_mol_of_atoms": 0.8, "density_g_per_cm3": 9.54, "volume_Å3_per_atom": 21.14, "magnetic_order": "none", "formation_energy_with_spin_orbit_eV_per_atom": -0.509, "band_gap_with_spin_orbit_eV": 0.0, "states_at_fermi_level_with_spin_orbit_per_eV_per_atom": 0.35, "dimensions_of_bonding": 3, "is_polar": false, "nearest_neighbours_Å": {"Au–Ga": 2.58, "Ag–Ga": 2.93, "Sr–Au": 3.41}, "neighbours": {"Sr": "6 Au at 3.41 Å, 6 Ga at 3.44 Å and 2 Ag at 3.66 Å", "Ag": "6 Ga at 2.93 Å, 6 Au at 2.96 Å and 2 Sr at 3.66 Å", "Au": "4 Ga (3 at 2.58 and 1 at 2.83 Å), 3 Ag at 2.96 Å and 3 Sr at 3.41 Å", "Ga": "4 Au (3 at 2.58 and 1 at 2.83 Å), 3 Ag at 2.93 Å and 3 Sr at 3.44 Å"}, "shortest_distances_of_other_pairs_Å": {"Ga–Ga": 3.8, "Au–Au": 3.87}, "lowest_mixture_of_other_formulas": [{"formula": "SrAu2Ga2", "space_group": "P4/nmm", "share_of_atoms": 0.833, "formation_energy_eV_per_atom": -0.64, "structure_is_from": "the Materials Project"}, {"formula": "Ag", "share_of_atoms": 0.167}], "energy_above_that_mixture_meV_per_atom": 35}, "structure": {"cell": {"a": 4.471, "c": 7.327}, "sites": [["Sr", "1a", 0, 0, 0], ["Ag", "1b", 0, 0, 0.5], ["Au", "2d", "1/3", "2/3", 0.3031], ["Ga", "2d", "1/3", "2/3", 0.6899]], "relaxed_in": "r²SCAN", "before_relaxation": {"source": "a calculated one from the Alexandria database", "space_group": "P-3m1", "cell": {"a": 4.58, "c": 7.139}, "sites": [["Sr", "1a", 0, 0, 0], ["Ag", "1b", 0, 0, 0.5], ["Au", "2d", "1/3", "2/3", 0.2984], ["Ga", "2d", "1/3", "2/3", 0.6899]]}}, "notes_on_the_results": {"notes": ["No lower state came from starting with parallel spins."]}, "run_times": {"relaxation_and_ground_state": ["The learned potential PET-MAD, first guess at the structure, which DFT may not use (6 atoms): 10 s on 4 vCPUs (AMD EPYC).", "Our DFT code, r²SCAN single point, 5 runs (6 atoms): from 9 s (288 k-points, light settings) to 17 s (847 k-points) on 4 vCPUs (AMD EPYC), summing to 62 s.", "Our DFT code, r²SCAN relaxation (6 atoms, 375 k-points, 5 steps): 14 s on 4 vCPUs (AMD EPYC).", "Our DFT code, r²SCAN relaxation (6 atoms, 847 k-points, 4 steps): 10 s on 16 vCPUs (AMD EPYC).", "Our DFT code, r²SCAN single point with band energies (6 atoms, 450 k-points, bands at 237 k-points): 28 s on 4 vCPUs (AMD EPYC).", "Our DFT code, r²SCAN single point with density of states (6 atoms, 196 k-points, 1,568-point k-mesh for the density of states): 14 s on 4 vCPUs (AMD EPYC).", "Our DFT code, r²SCAN+SOC single point with density of states (6 atoms, 196 k-points, 1,568-point k-mesh for the density of states): 19 s on 16 vCPUs (AMD EPYC).", "Together these used 16 vCPU-minutes."]}}